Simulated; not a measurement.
{"formula": "ZrPdCuGa", "space_group": "F-43m", "property": "Bader charges", "method": {"name": "r²SCAN, with Bader's analysis of the density", "program": "our DFT code", "known_error": "In our tests on over 100 crystals, our DFT code's and VASP's mean charges of an element differed by 0.01 e in the median, and by about 0.3 e at most, in perchlorates, where our DFT code's match a calculation with all the electrons."}, "notes": ["A Bader charge is not an oxidation state: in a salt it's usually smaller, and in an alloy it also counts how the atoms share the space.", "Our own script averages the atoms' charges, and gives any maximum of the density on a bond between two like atoms of a non-metal or metalloid to those atoms.", "Electrons between the atoms, as in an electride, count as an atom's unless the density has a maximum there."], "values": {"mean_charges_e": {"Zr": 1.61, "Pd": -1.13, "Cu": -0.45, "Ga": -0.03}, "mean_basin_volumes_Å3": {"Zr": 13.3, "Pd": 19.4, "Cu": 14.6, "Ga": 15.4}}, "structure": {"cell": {"a": 6.308}, "sites": [["Zr", "4a", 0, 0, 0], ["Pd", "4c", 0.25, 0.25, 0.25], ["Cu", "4d", 0.75, 0.75, 0.75], ["Ga", "4b", 0.5, 0.5, 0.5]], "relaxed_in": "r²SCAN", "starting_structure": "a calculated one from the Alexandria database"}, "ground_state": {"method": "r²SCAN", "program": "our DFT code", "energy_above_hull_meV_per_atom": 66, "magnetic_order": "none"}, "run_times": {"this_property": ["Our DFT code, r²SCAN single point with Bader charges (4 atoms, 15×15×15 k-mesh): 17 s on 4 vCPUs (AMD EPYC)."]}}